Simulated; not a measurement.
{"formula": "Ca5Co3Si4O16", "space_group": "P-1", "property": "magnetic ground state among collinear orders", "method": {"name": "r²SCAN+U (U = 2.3 eV on Co)", "program": "dft", "known_error": "On oxides and halides with a U in our tests, it told rightly whether a magnet has a net moment or is an antiferromagnet in 158 of 184, missed measured ordered moments by 0.3 μB on average, and gave an order to 10 of 11 that really have none. Its competing phases and elements may have used any of our builds. Put on one zero, their energies agreed within 0.13 meV per atom in nine of ten, but about one magnetic run in fifty ended in another state."}, "notes": ["The moments are spins alone, and a site's is that within a sphere whose radius is about 0.4 of its atom's shortest bond.", "A label such as Co1 counts that element's sites, in the structure's order.", "In our tests on oxides, the gap in r²SCAN with a U missed measured ones by 0.5 eV on average, and was about as often too wide as too narrow."], "caution": "Some of these results are doubtful; see the notes after them.", "structure": {"cell": {"a": 4.889, "b": 6.479, "c": 11.151, "alpha": 88.94, "beta": 89.1, "gamma": 89.34}, "sites": [["Ca", "1a", 0, 0, 0], ["Ca", "2i", 0.0204, 0.743, 0.7189], ["Ca", "2i", 0.4822, 0.7529, 0.2269], ["Co", "1c", 0, 0.5, 0], ["Co", "1f", 0.5, 0, 0.5], ["Co", "1h", 0.5, 0.5, 0.5], ["Si", "2i", 0.087, 0.2484, 0.5808], ["Si", "2i", 0.4199, 0.2684, 0.09], ["O", "2i", 0.2185, 0.4482, 0.6464], ["O", "2i", 0.2173, 0.0451, 0.6493], ["O", "2i", 0.246, 0.7499, 0.4241], ["O", "2i", 0.2473, 0.2499, 0.449], ["O", "2i", 0.2484, 0.73, 0.9116], ["O", "2i", 0.2701, 0.4659, 0.1544], ["O", "2i", 0.2863, 0.2682, 0.9548], ["O", "2i", 0.2977, 0.0618, 0.1583]], "relaxed_in": "r²SCAN+U (U = 2.3 eV on Co)", "starting_structure": "a calculated one from the Materials Project"}, "values": {"magnetic_order": "ferromagnetic", "kind_of_order_is_decided_in_this_method": false, "net_moment_μB_per_formula_unit": 9.0, "magnetisation_T": 0.3, "site_moments_μB": {"Co1": 2.62, "Co2": 2.63, "Co3": 2.64, "O1": 0.03, "O2": 0.03, "O3": 0.06, "O4": 0.06, "O5": 0.03, "O6": 0.03, "O7": 0.03}, "list_of_orders": [{"order": "spins opposed in none of the Co2–Co3 pairs at 3.24 Å, all of the Co1–Co1 pairs at 4.89 Å and none of the Co1–Co3 pairs at 6.05 Å", "energy_meV_per_magnetic_atom": -0.8}, {"order": "spins opposed in none of the Co2–Co3 pairs at 3.24 Å, all of the Co1–Co1 pairs at 4.89 Å and half of the Co1–Co3 pairs at 6.05 Å", "energy_meV_per_magnetic_atom": -0.8}, {"order": "spins opposed in none of the Co2–Co3 pairs at 3.24 Å, all of the Co1–Co1 pairs at 4.89 Å and all of the Co1–Co3 pairs at 6.05 Å", "energy_meV_per_magnetic_atom": -0.8}, {"order": "parallel spins", "energy_meV_per_magnetic_atom": 0}, {"order": "spins opposed in all of the Co2–Co3 pairs at 3.24 Å, none of the Co1–Co1 pairs at 4.89 Å and none of the Co1–Co3 pairs at 6.05 Å", "energy_meV_per_magnetic_atom": 1.4}]}, "ground_state": {"method": "r²SCAN+U", "program": "dft", "energy_above_hull_meV_per_atom": 0}, "notes_on_the_results": {"notes": ["By their coarse meshes of k-points, the list's energies can be several meV off.", "The magnetic order is undecided, since the lowest states are too close to rank with confidence. One of them has opposed spins and no net moment, and the values are for another.", "No state is clearly lower than this one, of those found from 21 collinear starts. The list's distances and energies, per Co, are from rougher runs with fewer k-points, on the structure relaxed from parallel spins. With the full k-points, and relaxed only where that promised a gain, the best other state lies 0.8 meV per Co lower. That is so slight that parallel spins are shown by convention. The gap depends on the order: in r²SCAN+U and on the same k-points, another state, with opposed spins and no net moment, has a gap that is 0.10 eV wider. In the rougher runs, an opposed order at +0.3 meV per Co has a gap in r²SCAN+U that is 0.18 eV wider than parallel spins'. The list leaves out further states, from 0.0 up.", "The electrons with a U may settle in several states, and this is the lowest that a search found in this cell."]}}